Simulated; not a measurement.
{"formula": "Rb2H(BH4)", "space_group": "Imm2", "property": "Bader charges", "method": {"name": "r²SCAN, with Bader's analysis of the density", "program": "our DFT code", "known_error": "In our tests on over 100 crystals, our DFT code's and VASP's mean charges of an element differed by 0.01 e in the median, and by about 0.3 e at most, in perchlorates, where our DFT code's match a calculation with all the electrons."}, "notes": ["Sites are numbered by element in the order of the structure's list, and are given only where an element's atoms differ by 0.05 e or more.", "A Bader charge is not an oxidation state: in a salt it's usually smaller, and in an alloy it also counts how the atoms share the space.", "Our own script averages the atoms' charges, and gives any maximum of the density on a bond between two like atoms of a non-metal or metalloid to those atoms.", "The remaining notes are on the crystal's structure and ground state.", "The gap in r²SCAN is typically 20 to 30% too narrow, by our tests."], "structure": {"cell": {"a": 5.073, "b": 8.016, "c": 6.33}, "sites": [["Rb", "4d", 0, 0.229, 0], ["B", "2a", 0, 0, 0.4353], ["H", "2b", 0, 0.5, 0.3698], ["H", "4c", 0.1965, 0, 0.322], ["H", "4d", 0, 0.1247, 0.5452]], "relaxed_in": "r²SCAN", "starting_structure": "a calculated one from the Alexandria database"}, "values": {"mean_charges_e": {"Rb": 0.83, "B": 1.8, "H": -0.69}, "charges_of_unlike_sites_e": {"H1": -0.78, "H2": -0.67, "H3": -0.67}, "mean_basin_volumes_Å3": {"Rb": 28.7, "B": 3.7, "H": 13.5}}, "ground_state": {"method": "r²SCAN", "program": "our DFT code", "energy_above_hull_meV_per_atom": 42, "magnetic_order": "none"}, "run_times": {"this_property": ["Our DFT code, r²SCAN single point with Bader charges (8 atoms, 384 k-points): 13 s on 4 vCPUs (Intel Xeon)."]}}